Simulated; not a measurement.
{"formula": "AgMn6(P3O10)(P2O7)2", "space_group": "P2_1/m", "property": "effective masses", "method": {"name": "r²SCAN+U without spin–orbit coupling or phonons, as the bare bands' conductivity masses, averaged over each edge's carriers at 300 K", "program": "The DFT code and BoltzTraP2 26.3.1"}, "notes": ["A carrier's mass is the harmonic mean over directions.", "The distance to the next band is the least at one k-point, among the states within 0.1 eV of the edge.", "A density-of-states mass is that of one band with both spins which would hold as many carriers.", "The moments are held in their order, which a real crystal may have lost at 300 K. Another order, even of nearly the same energy, can halve or double a heavy mass.", "Values are capped at 50 mₑ. A heavier mass is only rough, and the interpolation's noise can make it far too light.", "These masses can depend strongly on the U, and with the same U two codes differed by a quarter in one of our tests. Real carriers in such a crystal may hop as small polarons, which are left out.", "Coordinates of k are in the reciprocal axes of the conventional cell.", "The remaining notes are on the crystal's structure and ground state.", "In our tests on oxides of divalent Mn or Ni, the gap in r²SCAN with a U was mostly too narrow, by up to 1.8 eV.", "r²SCAN+U can choose the wrong magnetic order, or give one to a crystal that really has none."], "caution": "Some of these results are doubtful; see the notes after them.", "values": {"electron_mass_mₑ": 1.2, "electron_masses_by_direction_mₑ": {"at 15° from [10−1]": 0.79, "at 2° from [101]": 0.82, "along b": 15}, "electron_density_of_states_mass_mₑ": 0.91, "effective_density_of_conduction_states_at_300_K_per_cm3": 2.2e+19, "conduction_bottom_at": "Γ", "distance_to_the_next_conduction_band_of_its_spin_eV": 0.02, "distance_to_the_conduction_bottom_of_the_other_spin_eV": 0.02, "hole_mass_mₑ": 3.6, "hole_masses_by_direction_mₑ": {"at 5° from the normal to the ab plane": 1.5, "at 5° from a": 5.7, "along b": "over 50"}, "hole_density_of_states_mass_mₑ": 1.7, "effective_density_of_valence_states_at_300_K_per_cm3": 5.6e+19, "valence_top_at": "zone-boundary point k = (0, 0, 0.5)", "distance_to_the_next_valence_band_of_its_spin_eV": 0.11, "distance_to_the_valence_top_of_the_other_spin_eV": 0.14}, "structure": {"cell": {"a": 5.361, "b": 26.701, "c": 6.587, "beta": 107.35}, "sites": [["Ag", "2e", 0.2415, 0.25, 0.4117], ["Mn", "4f", 0.1234, 0.6836, 0.2797], ["Mn", "4f", 0.1835, 0.5441, 0.6853], ["Mn", "4f", 0.2111, 0.0984, 0.0856], ["P", "2e", 0.4544, 0.25, 0.9137], ["P", "4f", 0.2463, 0.6679, 0.8075], ["P", "4f", 0.2894, 0.5244, 0.2048], ["P", "4f", 0.3168, 0.11, 0.6145], ["O", "2e", 0.1664, 0.25, 0.7954], ["O", "2e", 0.6366, 0.25, 0.7772], ["O", "4f", 0.0674, 0.6651, 0.9483], ["O", "4f", 0.1175, 0.6944, 0.5992], ["O", "4f", 0.1277, 0.5481, 0.9973], ["O", "4f", 0.1387, 0.5211, 0.3672], ["O", "4f", 0.142, 0.0957, 0.394], ["O", "4f", 0.1558, 0.1227, 0.7648], ["O", "4f", 0.3856, 0.6195, 0.7899], ["O", "4f", 0.4116, 0.0256, 0.1741], ["O", "4f", 0.4578, 0.0584, 0.7053], ["O", "4f", 0.488, 0.6498, 0.3895], ["O", "4f", 0.4952, 0.7035, 0.9328]], "relaxed_in": "r²SCAN+U (U = 1.7 eV on Mn)", "starting_structure": "a measured one from the Crystallography Open Database"}, "ground_state": {"method": "r²SCAN+U", "program": "dft", "energy_above_hull_meV_per_atom": 0, "magnetic_order": "ferrimagnetic", "kind_of_order_is_decided_in_this_method": false}, "notes_on_the_results": {"notes": ["Holes, whose edge lies at the zone-boundary point k = (0, 0, 0.5): 1.51 mₑ at 5° from the normal to the ab plane, 5.71 at 5° from a and over 100000 along b, with a harmonic mean of 3.59. Their density-of-states mass, that of one band with both spins which would hold as many carriers as all their valleys do, is 1.72 mₑ. At the edge's own wavevector, the next band of its spin lies 0.14 eV lower. Among the states within 0.1 eV of the edge, that vertical distance falls to about 0.11 eV. The other spin's edge lies about 0.14 eV lower.", "The remaining notes are on the crystal's structure and ground state.", "The magnetic order is undecided, since the lowest states are too close to rank with confidence.", "The gap depends on the order: in r²SCAN+U and on the same k-points, another state, with opposed spins and no net moment, has a gap that is 0.14 eV wider."], "on_the_method": {"known_error": "We have no test on magnets or on bands as narrow as its holes', whose masses depend strongly on the functional and the U, and whose real carriers often hop as small polarons."}}, "run_times": {"this_property": ["r²SCAN+U single point with band energies, 10 runs (76 atoms, 48 k-points, spin-polarised): from 2.6 min (bands at 1 k-point) to 12 min (bands at 160 k-points) on 16 vCPUs (AMD EPYC), summing to 82 min.", "BoltzTraP2, band interpolation and Boltzmann transport (76 atoms, 16 bands, 446 irreducible k-points): 6 s on 4 vCPUs (AMD EPYC).", "Together these used 22 vCPU-hours."]}}